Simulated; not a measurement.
{"formula": "La2CrSi2", "space_group": "C2/m", "property": "altermagnetism and spin splitting", "method": {"name": "r²SCAN", "program": "dft", "known_error": "Its classing of a given order agreed with a second analysis for all 137 antiferromagnets in our tests, so it is as sure as the calculated order and structure."}, "notes": ["These values belong to the calculated collinear order, which may well not be the real one, and another order would have others.", "In the calculated order, spins are opposed in all of the Cr–Cr pairs at 3.23 Å and in none at 4.45 Å. The real crystal's pattern can be another.", "The remaining notes are on the crystal's structure and ground state.", "r²SCAN puts the magnetic metals Cr, Fe and Co too low in energy beside many of their compounds, so one that has been made can seem unstable, most of all where that element is among its competing phases.", "r²SCAN can give a metal moments that are too large, or that the real one lacks, and can choose the wrong order."], "values": {"is_altermagnet": false, "largest_spin_moment_within_a_sphere_μB": 3.45}, "structure": {"cell": {"a": 11.358, "b": 4.452, "c": 10.744, "beta": 119.7}, "sites": [["La", "4i", 0.0037, 0, 0.1802], ["La", "4i", 0.1918, 0, 0.6045], ["Cr", "4i", 0.2722, 0, 0.1185], ["Si", "4i", 0.3697, 0, 0.9433], ["Si", "4i", 0.5, 0, 0.3855]], "relaxed_in": "r²SCAN", "starting_structure": "a calculated one from the Alexandria database"}, "ground_state": {"method": "r²SCAN", "program": "dft", "energy_above_hull_meV_per_atom": 27, "magnetic_order": "antiferromagnetic"}, "notes_on_the_results": {"notes": ["It isn't an altermagnet, since an inversion takes one spin's atoms to the other's, which makes the two spins' bands the same at every k-point. None of the orders that were searched is one."]}}